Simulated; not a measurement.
{"material": "amorphous Ni₆₈Si₂₇W₅", "nominal_atomic_percent": {"Ni": 68.0, "Si": 27.0, "W": 5.0}, "how_its_cells_were_made": "The learned potential PET-MAD-S 1.6 cooled 6 melts of about 100 atoms (starting temperature 1800 to 1900 K) at 20 to 63 K/ps, with its pressure corrected to DFT's, to 45% of their starting temperature, and then to 300 K in a few ps. VASP, in r²SCAN at one k-point, without spin, then relaxed each glass's atoms and volume at 0 K. So fast a quench leaves more disorder than a real glass has, and the composition may really crystallise or unmix.", "cells": 6, "density": {"method": "The volume that VASP's r²SCAN gave after the learned potential's quench.", "known_error": "Against 31 measured amorphous metals it was 3% high on average, and its root-mean-square error in a change was 9%.", "g_per_cm3": 8.44}, "resistivity": {"method": "Calculated by the Kubo–Greenwood formula, in r²SCAN without spin, by our plane-wave PAW DFT code, at 500 eV on a shifted 3×3×3 mesh. The formula's delta function is broadened to a half-width of 0.1 eV at 1/e of its height. The cells' conductivities are averaged over the axes and then over the cells. The structure is VASP's relaxed one, with no thermal motion, so the temperature enters only by the Fermi function. Spin–orbit coupling, localisation beyond the cell, and a real sample's impurities, voids and surfaces are left out.", "known_error": "It narrowly missed our bar on 93 measured amorphous metals with under 40% of Mn, Fe and Co. It was about 10% low on average, and the root-mean-square error of the logarithm was 26% (32% among films), against 53% for one constant. By a split made afterwards, the 71 that are based on transition metals give 21% against 28%, with 83% of clearly different pairs in the right order, where our bar is 85%. All ten that measure over 300 µΩ cm came out at 0.4 to 0.7 of that. Only one of the 93 held nitrogen, and none was a boride or phosphide of an early transition metal.", "numerical_tests": "In tests on other cells, a 4×4×4 mesh moved seven resistivities by −2 to +7%. In PBEsol, 200 atoms moved three glasses' by about 1%, and raised a better conductor's by 19%. Our own sum on VASP's matrix elements agreed within 3% in three cells, in r²SCAN and PBEsol.", "cautions": ["Some of these results are doubtful; see the notes after them."], "at_300_k_microohm_cm": 140.0, "its_standard_error_over_the_cells": 4.0, "by_cell_microohm_cm": {"1": 135.0, "2": 139.0, "3": 152.0, "4": 130.0, "5": 132.0, "6": 154.0}, "at_other_broadenings_microohm_cm": {"0.05 eV": 145.0, "0.2 eV": 139.0, "0.4 eV": 144.0}, "notes_on_the_results": {"cautions": ["In cell 5, Bragg reflections are stronger than in most of our glasses, and such partial order can lower the resistivity.", "In cells 1 and 5, the program found no broadening at which the conductivity is level at 300 K.", "Among the checked alloys that were calculated at 100 to 200 µΩ cm, one constant did as well as this method (22%), so a small difference from another such alloy may not be real."]}}, "thermal_conductivity": {"method": "The electrons' part is from the same Kubo–Greenwood sums, in r²SCAN without spin, by our plane-wave PAW DFT code. The vibrations' part is by the harmonic theory of Allen and Feldman, in r²SCAN without spin, by our plane-wave PAW DFT code. That relaxed the atoms of cells 1 and 2 again, and found the force constants by perturbation theory, at 500 eV and Γ with the levels smeared by 0.2 eV. They were interpolated to 4×4×4 wavevectors, and the theory's delta function was given a standard deviation of 0.68 meV. The structure is frozen at every temperature. Anharmonicity and the long free paths of sound waves are left out.", "known_error": "It failed our check on 17 totals from laboratories, with a root-mean-square error of the logarithm of 44%, against 42% for a guess from one resistivity for all. Without one paper's three Fe–Sn films, whose values are indirect, those are 27 and 39%. By a split made afterwards, the seven non-magnetic ones, all bulk glasses of Zr or Pd, give 9 and 15%, but are too few to judge by. The electrons' part has the resistivity's error. In five non-magnetic glasses the vibrations' part was 0.4 to 0.8 of what the measured total leaves after the Wiedemann–Franz law. Only room temperature was compared.", "total_at_300_k_w_per_m_k": 6.04, "electrons_part_at_300_k_w_per_m_k": 5.26, "their_lorenz_number_v2_per_k2": 2.45e-08, "vibrations_part_at_300_k_w_per_m_k": 0.78, "total_by_temperature_w_per_m_k": {"100 K": 2.3, "150 K": 3.3, "200 K": 4.23, "250 K": 5.14, "300 K": 6.04, "400 K": 7.84, "500 K": 9.65, "600 K": 11.5}}, "thermopower": {"method": "The same Kubo–Greenwood sums, in r²SCAN without spin, by our plane-wave PAW DFT code.", "known_error": "It isn't converged in the mesh or the broadening, and halving or doubling that flipped its sign in about a third of 270 alloys. In three papers' nine glasses, eight of them based on Ca or Ga, its sign was right, and its root-mean-square error was 4 µV/K, against 6 for guessing zero. It didn't follow their changes with composition.", "at_300_k_microvolt_per_k": 4.7, "its_standard_error_over_the_cells": 2.0, "at_other_broadenings_microvolt_per_k": {"0.05 eV": 8.3, "0.2 eV": 2.4}}, "density_of_states": {"method": "Our sums over the same levels, in r²SCAN without spin, by our plane-wave PAW DFT code, each broadened by exp(−x²/s²) with s = 0.15 eV, and counting both spins.", "known_error": "It wasn't checked against measurements. A measured Sommerfeld coefficient is larger than the bare one, by the electrons' coupling to vibrations and spins.", "at_the_fermi_level_per_ev_and_atom": 0.61, "bare_sommerfeld_coefficient_mj_per_k2_and_mole_of_atoms": 1.4, "by_depth_below_the_fermi_level_per_ev_and_atom": {"0.5 eV": 1.12, "1 eV": 1.79, "1.5 eV": 2.0, "2 eV": 1.67, "2.5 eV": 1.65, "3 eV": 1.74, "3.5 eV": 1.34, "4 eV": 0.92, "4.5 eV": 0.73, "5 eV": 0.53, "5.5 eV": 0.39, "6 eV": 0.33, "6.5 eV": 0.31, "7 eV": 0.27, "7.5 eV": 0.13, "8 eV": 0.0}}, "thermodynamics": {"method": "Our harmonic sums over the modes of cells 1 and 2, in r²SCAN without spin, by our plane-wave PAW DFT code, at constant volume and with no part for electrons or spins.", "known_error": "They weren't checked against measurements. They leave out anharmonicity, expansion, the glass transition and the configurational entropy.", "heat_capacity_j_per_g_k": {"100 K": 0.218, "150 K": 0.302, "200 K": 0.349, "250 K": 0.377, "300 K": 0.394, "400 K": 0.413, "500 K": 0.422, "600 K": 0.428}, "vibrational_entropy_at_300_k_j_per_k_and_mole_of_atoms": 27.9, "zero_point_energy_mev_per_atom": 41.5}, "notes_on_the_results": {"remarks": ["3 of the 6 melts showed Bragg peaks at first, and ended amorphous only when cooled again, faster."]}, "run_times": ["r²SCAN ground state and Kubo–Greenwood sums in our DFT code, 6 runs (100 atoms): 125 to 165 s each on 16 vCPUs (AMD EPYC).", "r²SCAN relaxation, perturbation theory and Allen–Feldman sums in our DFT code, 2 runs (100 atoms): 418 to 673 s each on 16 vCPUs (AMD EPYC)."]}